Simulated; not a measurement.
{"formula": "CuMgO2", "space_group": "I4_1/amd", "property": "phonon spectrum", "method": {"name": "harmonic phonons by finite displacements in r²SCAN", "program": "The DFT code for the forces and phonopy 4.13 for the interpolation, with our own scripts for the force constants and sums", "known_error": "In our tests of r²SCAN on magnetic insulators, mostly with a U, the highest optical frequency at Γ, without any longitudinal shift, was typically 1% from the measured one and at worst 35% (17 crystals), and the entropy, which lacks the spins' part, up to 22% too low (4)."}, "notes": ["The force constants are from frozen waves at 4 distinct wavevectors, on a superlattice that is at least 11 Å across.", "The LO–TO splitting is from Born charges and ε∞ found by perturbation theory with PBEsol+U, on the crystal as relaxed in PBEsol+U, with a U of 7 eV on Cu, so the longitudinal modes and the highest frequency are less sure than the rest.", "The optical frequencies at Γ are without the shift of the longitudinal modes.", "The sums over the modes are given whether or not the crystal survives to each temperature, and leave out anharmonicity, thermal expansion and the spins' part.", "An instability between the calculated wavevectors could be missed, as could a weak one to a uniform strain.", "The Debye temperature is that of a Debye spectrum with the same mean frequency, and can lie far from the usual one, which rests on the sound waves.", "The dispersion's lines are in the reciprocal axes of the conventional cell, and run from Γ up to the wave that doubles the primitive cell. A point with * is interpolated, which is least sure for the lowest branches, and can make a real mode imaginary. At ζ = 0 the longitudinal modes have their shift for that direction.", "Wavevectors q are in the reciprocal axes of the conventional cell.", "The remaining notes are on the crystal's structure and ground state.", "r²SCAN can choose the wrong magnetic order, or give one to a crystal that really has none."], "caution": "The crystal's structure or ground state is in some doubt; see the notes after the results.", "values": {"has_imaginary_modes": false, "highest_frequency_cm-1": 638, "optical_frequencies_at_gamma_cm-1": [118, 118, 145, 161, 161, 180, 217, 217, 222, 222, 266, 266, 277, 277, 282, 291, 294, 294, 332, 341, 341, 343, 355, 355, 362, 379, 379, 402, 409, 409, 434, 451, 455, 455, 465, 504, 512, 512, 517, 562, 577, 577, 579, 597, 607], "highest_longitudinal_frequency_at_gamma_cm-1": 638, "frequencies_at_zone_boundary_cm-1": {"q = (0, 0, 1)": [95, 95, 114, 114, 129, 129, 136, 136, 223, 223, 238, 238, 252, 252, 269, 269, 292, 292, 306, 306, 334, 334, 338, 338, 350, 350, 380, 380, 385, 385, 390, 390, 433, 433, 472, 472, 486, 486, 492, 492, 537, 537, 545, 545, 581, 581, 610, 610], "q = (1/2, 0, 1/2)": [109, 114, 115, 136, 145, 149, 162, 167, 194, 208, 225, 228, 233, 240, 252, 288, 298, 305, 308, 310, 321, 339, 341, 346, 347, 361, 361, 369, 375, 382, 400, 410, 430, 440, 454, 455, 455, 470, 489, 507, 540, 552, 570, 573, 579, 584, 617, 629], "q = (1/2, 1/2, 0)": [119, 119, 133, 133, 174, 174, 196, 196, 211, 211, 214, 214, 219, 219, 289, 289, 314, 314, 315, 315, 336, 336, 341, 341, 345, 345, 359, 359, 377, 377, 385, 385, 468, 468, 485, 485, 497, 497, 521, 521, 537, 537, 542, 542, 559, 559, 581, 581]}, "dispersion_cm-1": {"(ζ, 0, 0)": {"ζ = 0": [0, 0, 0, 118, 118, 145, 161, 161, 180, 217, 217, 222, 222, 265, 266, 277, 277, 282, 291, 294, 294, 332, 341, 341, 343, 355, 355, 362, 379, 379, 402, 409, 412, 434, 451, 455, 465, 504, 511, 512, 517, 562, 577, 577, 579, 597, 607, 638], "ζ = 1/2*": [110, 115, 125, 131, 141, 157, 163, 163, 194, 210, 221, 228, 232, 243, 253, 275, 295, 316, 317, 326, 332, 335, 336, 341, 342, 350, 355, 365, 375, 393, 400, 410, 432, 436, 448, 454, 462, 469, 488, 508, 540, 552, 570, 578, 580, 594, 596, 633], "ζ = 1": [95, 95, 114, 114, 129, 129, 136, 136, 223, 223, 238, 238, 252, 252, 269, 269, 292, 292, 306, 306, 334, 334, 338, 338, 350, 350, 380, 380, 385, 385, 390, 390, 433, 433, 472, 472, 486, 486, 492, 492, 537, 537, 545, 545, 581, 581, 610, 610]}, "(ζ, ζ, 0)": {"ζ = 0": [0, 0, 0, 118, 118, 145, 161, 161, 180, 217, 217, 222, 222, 265, 266, 277, 277, 282, 291, 294, 294, 332, 341, 341, 343, 355, 355, 362, 379, 379, 402, 409, 412, 434, 451, 455, 465, 504, 511, 512, 517, 562, 577, 577, 579, 597, 607, 638], "ζ = 1/4*": [78, 107, 124, 127, 139, 168, 168, 176, 182, 211, 213, 214, 236, 256, 258, 267, 274, 300, 303, 306, 317, 331, 333, 340, 347, 351, 353, 386, 393, 413, 415, 416, 419, 435, 440, 449, 461, 498, 507, 518, 521, 542, 576, 577, 578, 584, 599, 620], "ζ = 1/2": [119, 119, 133, 133, 174, 174, 196, 196, 211, 211, 214, 214, 219, 219, 289, 289, 314, 314, 315, 315, 336, 336, 341, 341, 345, 345, 359, 359, 377, 377, 385, 385, 468, 468, 485, 485, 497, 497, 521, 521, 537, 537, 542, 542, 559, 559, 581, 581]}, "(0, 0, ζ)": {"ζ = 0": [0, 0, 0, 118, 118, 145, 161, 161, 188, 217, 217, 222, 222, 265, 265, 277, 277, 282, 291, 294, 294, 332, 341, 343, 355, 355, 362, 379, 379, 402, 409, 409, 434, 450, 455, 455, 465, 504, 511, 512, 512, 549, 562, 577, 577, 579, 597, 607], "ζ = 1/2*": [57, 57, 82, 119, 119, 143, 150, 150, 203, 222, 222, 227, 227, 267, 267, 283, 283, 287, 306, 307, 307, 311, 327, 355, 355, 362, 372, 380, 380, 397, 399, 399, 431, 442, 462, 462, 462, 504, 504, 513, 515, 540, 555, 565, 580, 580, 606, 609], "ζ = 1": [95, 95, 114, 114, 129, 129, 136, 136, 223, 223, 238, 238, 252, 252, 269, 269, 292, 292, 306, 306, 334, 334, 338, 338, 350, 350, 380, 380, 385, 385, 390, 390, 433, 433, 472, 472, 486, 486, 492, 492, 537, 537, 545, 545, 581, 581, 610, 610]}}, "density_of_states": {"bin_width_cm-1": 40, "percent_of_modes": [0, 1, 3, 7, 7, 9, 6, 9, 13, 9, 7, 6, 6, 6, 8, 3]}, "mean_frequency_cm-1": 351, "mean_frequency_by_element_cm-1": {"Cu": 213, "Mg": 332, "O": 430}, "debye_temperature_of_the_mean_frequency_K": 674, "widest_gap_cm-1": 0, "zero_point_energy_meV_per_atom": 65.4, "vibrational_free_energy_meV_per_atom": {"50 K": 65, "100 K": 64, "200 K": 57, "298 K": 43, "600 K": -38, "1000 K": -201}, "vibrational_entropy_J_per_K_mol_atoms": {"50 K": 0.6, "100 K": 3.2, "200 K": 10.6, "298 K": 17.6, "600 K": 32.7, "1000 K": 44.9}, "isochoric_heat_capacity_J_per_K_mol_atoms": {"50 K": 1.7, "100 K": 6.6, "200 K": 15.1, "298 K": 19.4, "600 K": 23.3, "1000 K": 24.3}, "isochoric_specific_heat_at_298_K_J_per_g_K": 0.647, "mean_on_site_force_constant_N_per_m": {"Cu": 215, "Mg": 171, "O": 190}, "rms_displacement_along_one_axis_at_298_K_Å": {"Cu": 0.07, "Mg": 0.069, "O": 0.072}, "rms_displacement_along_one_axis_at_0_K_Å": {"Cu": 0.039, "Mg": 0.049, "O": 0.053}, "rms_displacement_by_axis_at_298_K_Å": {"Cu": {"c": 0.087, "perpendicular to c": 0.059}, "Mg": {"c": 0.077, "perpendicular to c": 0.065}, "O": {"c": 0.084, "perpendicular to c": 0.065}}}, "structure": {"origin_choice": 2, "cell": {"a": 5.673, "c": 9.656}, "sites": [["Cu", "8c", 0, 0, 0], ["Mg", "8d", 0, 0, 0.5], ["O", "16h", 0, 0.0132, 0.7201]], "relaxed_in": "r²SCAN", "starting_structure": "a calculated one from the Alexandria database"}, "ground_state": {"method": "r²SCAN", "program": "dft", "energy_above_hull_meV_per_atom": 56, "magnetic_order": "antiferromagnetic"}, "notes_on_the_results": {"notes": ["The zone's boundary is listed only where a wave doubles the cell. The softest mode there has 71% of its kinetic energy on Cu, 18% on O and 10% on Mg, and moves the atoms mostly perpendicular to c. Cu moves furthest.", "The spectrum has no gap wider than 6 cm⁻¹.", "The forces are those of its calculated antiferromagnetic order at 0 K.", "The remaining notes are on the crystal's structure and ground state.", "Another structure of this formula, one from the Materials Project in space group Cmme, lies 18 meV per atom below the crystal.", "Without a U, the gap in r²SCAN of a compound with moments on an open d shell can be several times too narrow."]}, "run_times": {"this_property": ["r²SCAN single point, 37 runs (spin-polarised): from 10 s (16 atoms, 6×6×6 k-mesh) to 80 s (32 atoms, 108 k-points) on 16 vCPUs, summing to 30 min.", "PBEsol+U single point, 5 runs (16 atoms, spin-polarised): from 6 s (32 k-points, light settings) to 19 s (245 k-points) on 4 vCPUs (AMD EPYC), summing to 52 s.", "PBEsol+U search for the lowest filling of the orbitals, 2 runs (16 atoms, 16 k-points, spin-polarised, light settings): 5 to 8 s each on 4 vCPUs (AMD EPYC).", "PBEsol+U relaxation (16 atoms, 75 k-points, spin-polarised, 6 steps): 21 s on 4 vCPUs (AMD EPYC).", "PBEsol+U single point with band energies, 2 runs (16 atoms, 245 k-points, spin-polarised): 8 s (bands at 29 k-points) and 11 s (bands at 78 k-points) on 16 vCPUs (AMD EPYC).", "PBEsol+U single point with band energies (16 atoms, 245 k-points, bands at 20 k-points, spin-polarised): 16 s on 4 vCPUs (AMD EPYC).", "PBEsol+U DFPT permittivity and Born charges with their ground state (16 atoms, 5×5×5 k-mesh, further k-points of its own for the field's response, spin-polarised): 25 s on 16 vCPUs (AMD EPYC).", "phonopy, phonon spectrum and thermal properties from given force constants (16 atoms): 9 s on 4 vCPUs (Intel Xeon).", "phonopy, phonon density of states from given force constants (16 atoms): 4 s on 4 vCPUs (Intel Xeon).", "phonopy, phonon dispersion from given force constants (16 atoms): 2 s on 4 vCPUs (Intel Xeon).", "Together these used 8.2 vCPU-hours."]}}